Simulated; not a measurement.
{"title": "Selective deposition: binding and first reactions of SiH₂I₂ [diiodosilane] on methylated amorphous SiO₂ (a model of SiOCH), with 2.8 Si–CH₃ and 1.4 OH per nm²", "notation": "A star marks what is bound to the surface.", "series": [{"series": "Selective deposition: SiH₂I₂ [diiodosilane] on each surface", "what_changes": "the surface"}, {"series": "Selective deposition: each precursor on methylated amorphous SiO₂ (a model of SiOCH), with 2.8 Si–CH₃ and 1.4 OH per nm²", "what_changes": "the precursor"}], "method": {"slab": "The slab was cut from a glass that the learned potential PET-MAD-S 1.6 quenched from the melt, and that r²SCAN+rVV10 relaxed to zero stress. Its lower part is held, and the cut bonds there are capped with H or OH. That potential chose which silanols to condense, and CH₃ then took the place of four of the six OH that were left. One OH lies in the open, and the other is sheltered, on a Si that also bears a CH₃. r²SCAN+rVV10 relaxed that, and found none of a learned potential's annealed forms lower. For this record DFT relaxed all but the 34 held atoms of the slab's 109 (Si₂₉C₄H₂₀O₅₆), in a periodic cell of 12.05 by 12.04 Å at 91° (1.45 nm²) that is 30 Å high.", "dft": "Plane-wave PAW DFT, with a cutoff of 540 eV (around which the plane waves fade out), the Γ point alone, Gaussian smearing of 0.01 eV and a dipole correction. Each gas is one molecule in a box, at the same cutoff. Structures were converged on r²SCAN+rVV10's own forces, to 0.03 eV/Å unless a doubt says otherwise, by our optimiser, in which a learned potential only chooses the next point. Each energy is then a single point with a search for lower electronic states, magnetic ones included. The values in HSE06-D3(BJ), optB88-vdW, rev-vdW-DF2 and ωB97M-V are such single points on r²SCAN+rVV10's structures, and not those methods' own minima or saddles.", "search_for_poses": "Poses of the whole molecule were proposed by the learned potential PET-MAD-S 1.6.0 and another learned potential, from 208 starts and by brief heating. DFT relaxed 6 of the lowest. The bound state is the lowest that stayed whole, of those and of the reactions' own starts, and a lower one may exist.", "search_for_reactions": "The sorts of reaction were chosen by rule, from the molecule's groups and the face's sites. Each was searched with the potential PET-MAD (PET-MAD-S 1.6, learned from r²SCAN without spin), with D3(BJ) added, from many docked starts at a few sites of each kind and from the lowest poses, by climbing from half-made bonds and by driving them. A second search with a learned potential proposed further paths. DFT followed the likeliest paths of the likeliest sorts, going by their tops and by how firmly their products are held. A product is its own path's, and a lower one may lie at another site. A saddle has a negative curvature in DFT, and was followed down on both sides. No barrier was searched for between the gas, the bound state and a path's own start. A lower path, or another reaction altogether, may exist.", "warnings": "The optimiser's points go through the program's interface for dynamics, which can warn of a trajectory's energy whenever the search jumps to an unrelated structure. A real change of electronic state at a given structure shows against its single point, and is then listed as a doubt.", "states": "All of these are r²SCAN+rVV10's, unless a key names another method. An atom's number is its place in the cell, and a bonded neighbour is any atom within about 1.3 times the sum of the covalent radii, which at a saddle can be a mere contact. Energies count from the surface before the step, with any arriving gas far away. An imaginary wavenumber is from DFT's curvature along a direction that the optimiser's model gave, so its size is a lower limit. A slab's gap and edges are those of the whole thin slab at its k-points, surface states and underside included, so they aren't the material's own. Where a molecule has no bound empty level, its LUMO is a state of its box. The dipole is the whole cell's, and is positive where its positive end is on top. Lists of vibrations hold the other atoms still, and so can give a smaller imaginary one. Positions are those of the molecule and the atoms that hold it, with the vacuum along +z."}, "known_errors": ["This method's transition states missed our check against measurements: r²SCAN+rVV10 put 18 of 19, mostly of small molecules on silicon and metals, lower against the gas than experiments do, and was off by 0.38 eV on average (76% of their mean size, or 3.7 decades in a rate at 250 °C), and rev-vdW-DF2 by 0.30 eV (59%). A second check judged r²SCAN+rVV10's mean errors by pass marks that we fixed beforehand. Its measurements are mostly of small molecules, and its desorptions mostly of weakly bound ones, near 200 K. The 55 free-energy barriers to desorption from metals were 22% off, mostly too high, which passes, but is no better than guessing one value for all (rev-vdW-DF2 was 30% off, mostly too low, and misses). Without Au and Ag r²SCAN+rVV10's error is 32%, which would miss. The 31 on bare oxides and graphite were 18% off, which passes (rev-vdW-DF2 was 29% off, and misses). The 20 prefactors of desorption were 1.5 decades off, mostly too high, which only just passes, but is no better than guessing one value for all. The 16 free-energy barriers to a first reaction on metals were 26% off, mostly too low, which misses (rev-vdW-DF2 was 26% off, mostly too low, and misses). The 14 free-energy barriers to a layer's decomposition on metals were 51% off, mostly too high, which misses, and is no better than guessing one value for all (rev-vdW-DF2 was 50% off, and misses). The worst was four times too high, in a perfect layer that left its fragments no free site, and 3 more layers gave no value. The 10 chances that a precursor reacts at a collision were 4.2 decades off, too high in 8, which misses, and is no better than guessing one value for all (rev-vdW-DF2 was 4.0 decades off, too high in 8, and misses). About half of those references are our estimates from the dose that saturates a face, whereas the calculation is for its best site. The 12 chances that H₂ or CH₄ reacts at a collision with a metal were 1.6 decades off, too high in 12, which passes (rev-vdW-DF2 was 1.0 decades off, too high in 10, and passes). The 43 full layers' densities were 27% off, which misses. On metals the outcome was right for 42 of 43 molecules that react on heating, and 18 of 27 that leave whole, which misses. Another 5 of its slowest cases hadn't ended. No rate was checked for a precursor of Mo, Ru or Hf, on a native oxide, or for any precursor on a layer.", "In r²SCAN+rVV10, 39 bound states moved by 0.02 eV on average (1% of the binding), and by 0.2 eV at most. The tops of 34 fastest reactions moved by 0.11 eV (11% of the barrier): four were lower by 0.1 to 0.5 eV, and three were higher, the worst by 0.8 and 1.2 eV. Once a slower reaction's top fell by 0.5 eV, which made it the fastest. Both searches share their potentials and their rules for sites, so they can miss the same path.", "Outside the rates, energies are electronic ones, extrapolated to no smearing, with no zero-point, thermal or entropy terms and no spin–orbit coupling. They hold for this slab and coverage, and the slab's size wasn't varied for this case.", "The face is one ideal slab, without steps, defects or impurities other than any that its description names, and it carries one such molecule in each cell.", "These are calculated steps on ideal slabs, and no forecast of whether or where a film grows, even where the methods agree. A rule that we built on such steps called 22 of 50 published cases of selective deposition rightly (44%), where always saying “no selectivity” gets 25.", "The SiOCH slab may not be in its lowest form. "], "doubts": ["This is one patch of 1.5 nm² of one glass, whose sites differ from each other and from other patches'. It has strained small rings, and hollows about 5 Å deep. Its methyls are all on top, where a real low-k film also has them inside, and often pores."], "binding": {"value": {"quantity": "adsorption energy, which is negative where it binds. With its sign turned it's the barrier to desorption, if none lies in the way of adsorption", "eV": {"r²SCAN+rVV10": -0.56, "HSE06-D3(BJ)": -0.85, "optB88-vdW": -0.78, "rev-vdW-DF2": -0.56, "ωB97M-V": -0.65}, "agreement": "The slab's 5 methods with dispersion agree on the sign, and span 0.29 eV, or 52% of r²SCAN+rVV10's value."}, "relaxed_poses_above_the_lowest_in_r²SCAN+rVV10_eV": "0.00, 0.00, 0.01, 0.02, 0.05, 0.05. These are the relaxations' own energies, before any search for a lower magnetic state.", "held_by": "1 hydrogen bond between its I and the face's H", "shortest_distances_Å": {"its I to the face's H": 2.76}, "states": {"the surface alone": {"bonded_neighbours_Å": {"H92": "C90 1.09", "H107": "O106 0.96"}, "bader_charges_e": {"H92": 0.02, "H107": 0.61}, "gap_eV": {"r²SCAN+rVV10": 6.29, "HSE06-D3(BJ)": 7.33}, "band_edges_from_the_vacuum_eV": {"r²SCAN+rVV10": {"highest_filled": -7.73, "lowest_empty": -1.43}, "HSE06-D3(BJ)": {"highest_filled": -8.57, "lowest_empty": -1.24}}, "dipole_e_Å": -0.13}, "the free molecule": {"bonded_neighbours_Å": {"I113": "Si110 2.44", "I114": "Si110 2.44"}, "bader_charges_e": {"I113": -0.59, "I114": -0.59}, "homo_lumo_gap_eV": {"r²SCAN+rVV10": 4.9, "HSE06-D3(BJ)": 5.47}}, "the bound molecule": {"bonded_neighbours_Å": {"H92": "C90 1.09", "H107": "O106 0.96", "I113": "Si110 2.45", "I114": "Si110 2.44"}, "bader_charges_e": {"H92": 0.02, "H107": 0.61, "I113": -0.56, "I114": -0.57, "sum over the atoms from the gas": 0.07}, "gap_eV": {"r²SCAN+rVV10": 4.87, "HSE06-D3(BJ)": 5.53}, "dipole_e_Å": -0.23}}, "vibrations": {"method": "r²SCAN+rVV10, harmonic, with imaginary wavenumbers written as negative", "moving_atoms": "H2I2Si", "zero_point_energy_less_the_reactants_eV": 0.02, "wavenumbers_per_cm": [2284, 2254, 910, 781, 668, 531, 386, 325, 102, 87, 47, 37, 30, 22, 14]}, "positions_Å": "C90 -0.36 5.18 16.16; H92 0.72 5.14 16.31; O106 -0.98 0.89 15.92; H107 -0.09 0.57 16.07; Si110 2.78 2.57 15.52; H111 1.45 2.87 14.95; H112 3.80 2.23 14.51; I113 2.50 0.67 17.03; I114 3.56 4.55 16.72"}, "reactions": [{"sort": "exchange of its I with the face's O–H", "equation": "O–H* + SiH₂I₂ → O–SiH₂I* + HI", "reacting_bonds": {"where_the_path's_search_began": "at an OH bonded to one Si, with that group's own hydrogen", "bonds_to_form": ["H107–I114", "Si110–O106"], "bonds_to_break": ["O106–H107", "Si110–I114"]}, "outcome": "One saddle was found on the path.", "values": [{"quantity": "barrier, from the bound molecule to the highest saddle", "eV": {"r²SCAN+rVV10": 0.83, "HSE06-D3(BJ)": 0.94, "optB88-vdW": 0.94, "rev-vdW-DF2": 0.89, "ωB97M-V": 0.92}, "agreement": "The slab's 5 methods with dispersion span 0.11 eV, or 13% of r²SCAN+rVV10's value."}, {"quantity": "energy of the highest saddle, from the reactants apart", "eV": {"r²SCAN+rVV10": 0.27, "HSE06-D3(BJ)": 0.09, "optB88-vdW": 0.16, "rev-vdW-DF2": 0.33, "ωB97M-V": 0.26}, "agreement": "The slab's 5 methods with dispersion agree on the sign, and span 0.24 eV, or 89% of r²SCAN+rVV10's value."}, {"quantity": "reaction energy with all the products on the surface, from the reactants apart", "eV": {"r²SCAN+rVV10": -0.7, "HSE06-D3(BJ)": -0.85, "optB88-vdW": -0.87, "rev-vdW-DF2": -0.65, "ωB97M-V": -0.82}, "agreement": "The slab's 5 methods with dispersion agree on the sign, and span 0.22 eV, or 31% of r²SCAN+rVV10's value."}, {"quantity": "reaction energy with the by-product in the gas, from the reactants apart", "eV": {"r²SCAN+rVV10": -0.52, "HSE06-D3(BJ)": -0.6, "optB88-vdW": -0.65, "rev-vdW-DF2": -0.48, "ωB97M-V": -0.62}, "agreement": "The slab's 5 methods with dispersion agree on the sign, and span 0.17 eV, or 33% of r²SCAN+rVV10's value."}, {"quantity": "desorption energy of the by-product, which includes the surface's relaxation afterwards, with no barrier searched for", "eV": {"r²SCAN+rVV10": 0.19, "HSE06-D3(BJ)": 0.25, "optB88-vdW": 0.23, "rev-vdW-DF2": 0.16, "ωB97M-V": 0.2}, "agreement": "The slab's 5 methods with dispersion agree on the sign, and span 0.09 eV, or 47% of r²SCAN+rVV10's value."}], "states": [{"state": "the path's start", "is": "a minimum", "energy_eV": -0.51, "lengths_Å": {"H107–I114": 3.04, "Si110–O106": 3.21, "O106–H107": 0.96, "Si110–I114": 2.45}, "bonded_neighbours_Å": {"O106": "H107 0.96, Si71 1.62", "H107": "O106 0.96", "Si110": "H111 1.47, H112 1.47, I113 2.44, I114 2.45", "I114": "Si110 2.45"}, "bader_charges_e": {"O106": -1.44, "H107": 0.61, "Si110": 2.51, "I114": -0.59, "sum over the atoms from the gas": 0.05}, "gap_eV": {"r²SCAN+rVV10": 4.83, "HSE06-D3(BJ)": 5.5}, "dipole_e_Å": -0.18}, {"state": "the saddle", "is": "a saddle", "energy_eV": 0.27, "lengths_Å": {"H107–I114": 2.36, "Si110–O106": 1.87, "O106–H107": 0.99, "Si110–I114": 2.75}, "angles_deg": {"O106–H107–I114": 120, "Si110–I114–H107": 54, "H107–O106–Si110": 107, "I114–Si110–O106": 78}, "imaginary_wavenumber_per_cm": 22, "bonded_neighbours_Å": {"O106": "H107 0.99, Si71 1.70, Si110 1.87", "H107": "O106 0.99", "Si110": "H111 1.47, H112 1.49, O106 1.87, I113 2.49, I114 2.75", "I114": "Si110 2.75"}, "bader_charges_e": {"O106": -1.54, "H107": 0.62, "Si110": 2.55, "I114": -0.54}, "gap_eV": {"r²SCAN+rVV10": 3.68, "HSE06-D3(BJ)": 4.32}, "dipole_e_Å": -0.69}, {"state": "the path's end", "is": "a minimum", "energy_eV": -0.7, "lengths_Å": {"H107–I114": 1.62, "Si110–O106": 1.63, "O106–H107": 2.42, "Si110–I114": 4.28}, "bonded_neighbours_Å": {"O106": "Si71 1.62, Si110 1.63", "H107": "I114 1.62", "Si110": "H111 1.47, H112 1.47, O106 1.63, I113 2.44", "I114": "H107 1.62"}, "bader_charges_e": {"O106": -1.69, "H107": -0.03, "Si110": 2.84, "I114": 0.04}, "gap_eV": {"r²SCAN+rVV10": 5.27, "HSE06-D3(BJ)": 5.94}, "dipole_e_Å": -0.22}, {"state": "the surface after the step", "is": "a minimum", "lengths_Å": {"Si110–O106": 1.62}, "bonded_neighbours_Å": {"O106": "Si71 1.61, Si110 1.62", "Si110": "H111 1.47, H112 1.48, O106 1.62, I113 2.44"}, "bader_charges_e": {"O106": -1.69, "Si110": 2.85}, "gap_eV": {"r²SCAN+rVV10": 5.32, "HSE06-D3(BJ)": 5.97}, "band_edges_from_the_vacuum_eV": {"r²SCAN+rVV10": {"highest_filled": -6.69, "lowest_empty": -1.37}, "HSE06-D3(BJ)": {"highest_filled": -7.13, "lowest_empty": -1.16}}, "dipole_e_Å": -0.11}, {"state": "the leaving gas", "is": "a molecule of HI", "lengths_Å": {"H107–I114": 1.61}, "bonded_neighbours_Å": {"H107": "I114 1.61", "I114": "H107 1.61"}, "bader_charges_e": {"H107": -0.06, "I114": 0.06}, "homo_lumo_gap_eV": {"r²SCAN+rVV10": 5.62, "HSE06-D3(BJ)": 6.19}}], "vibrations_at_its_top": {"method": "r²SCAN+rVV10, harmonic, with imaginary wavenumbers written as negative", "moving_atoms": "H3I2OSi", "zero_point_energy_less_the_reactants_eV": 0.04, "wavenumbers_per_cm": [3162, 2256, 2182, 1144, 1034, 982, 690, 649, 619, 561, 483, 332, 216, 163, 149, 97, 76, 27, 26, 19, -25]}, "positions_Å": {"the saddle": "Si71 10.25 0.68 14.43; O106 11.09 0.86 15.89; H107 10.65 1.31 16.66; Si110 12.90 0.70 16.29; H111 13.18 -0.49 17.12; H112 13.01 0.20 14.90; I113 14.80 2.27 15.98; I114 11.93 2.01 18.52", "the surface after the step": "Si71 10.29 0.71 14.49; O106 11.14 0.89 15.85; Si110 12.48 0.46 16.67; H111 12.23 0.67 18.11; H112 12.83 -0.94 16.36; I113 14.38 1.85 16.03"}}, {"sort": "exchange of its H with the face's O–H", "equation": "O–H* + SiH₂I₂ → O–SiHI₂* + H₂", "reacting_bonds": {"where_the_path's_search_began": "at an OH bonded to one Si, with that group's own hydrogen", "bonds_to_form": ["H107–H111", "Si110–O106"], "bonds_to_break": ["O106–H107", "Si110–H111"]}, "outcome": "One saddle was found on the path.", "values": [{"quantity": "barrier, from the bound molecule to the highest saddle", "eV": {"r²SCAN+rVV10": 1.47, "HSE06-D3(BJ)": 1.6, "optB88-vdW": 1.59, "rev-vdW-DF2": 1.51, "ωB97M-V": 1.69}, "agreement": "The slab's 5 methods with dispersion span 0.22 eV, or 15% of r²SCAN+rVV10's value."}, {"quantity": "energy of the highest saddle, from the reactants apart", "eV": {"r²SCAN+rVV10": 0.9, "HSE06-D3(BJ)": 0.76, "optB88-vdW": 0.81, "rev-vdW-DF2": 0.96, "ωB97M-V": 1.03}, "agreement": "The slab's 5 methods with dispersion agree on the sign, and span 0.27 eV, or 30% of r²SCAN+rVV10's value."}, {"quantity": "reaction energy with all the products on the surface, from the reactants apart", "eV": {"r²SCAN+rVV10": -1.34, "HSE06-D3(BJ)": -1.46, "optB88-vdW": -1.49, "rev-vdW-DF2": -1.28, "ωB97M-V": -1.37}, "agreement": "The slab's 5 methods with dispersion agree on the sign, and span 0.21 eV, or 16% of r²SCAN+rVV10's value."}, {"quantity": "reaction energy with the by-product in the gas, from the reactants apart", "eV": {"r²SCAN+rVV10": -1.3, "HSE06-D3(BJ)": -1.4, "optB88-vdW": -1.43, "rev-vdW-DF2": -1.23, "ωB97M-V": -1.32}, "agreement": "The slab's 5 methods with dispersion agree on the sign, and span 0.20 eV, or 15% of r²SCAN+rVV10's value."}, {"quantity": "desorption energy of the by-product, which includes the surface's relaxation afterwards, with no barrier searched for", "eV": {"r²SCAN+rVV10": 0.03, "HSE06-D3(BJ)": 0.06, "optB88-vdW": 0.06, "rev-vdW-DF2": 0.04, "ωB97M-V": 0.05}, "agreement": "The slab's 5 methods with dispersion agree on the sign, and span 0.03 eV."}], "states": [{"state": "the saddle", "is": "a saddle", "energy_eV": 0.9, "lengths_Å": {"H107–H111": 1.12, "Si110–O106": 1.81, "O106–H107": 1.15, "Si110–H111": 1.66}, "angles_deg": {"O106–H107–H111": 132, "Si110–H111–H107": 81, "H107–O106–Si110": 74, "H111–Si110–O106": 73}, "imaginary_wavenumber_per_cm": 1328, "bonded_neighbours_Å": {"O106": "H107 1.15, Si71 1.66, Si110 1.81", "H107": "O106 1.15, Si110 1.86", "Si110": "H112 1.48, H111 1.66, H107 1.86, O106 1.81, I113 2.46, I114 2.49", "H111": "Si110 1.66"}, "bader_charges_e": {"O106": -1.56, "H107": 0.51, "Si110": 2.61, "H111": -0.57}, "gap_eV": {"r²SCAN+rVV10": 4.15, "HSE06-D3(BJ)": 4.84}, "dipole_e_Å": -0.4}, {"state": "the path's end", "is": "a minimum", "energy_eV": -1.34, "lengths_Å": {"H107–H111": 0.74, "Si110–O106": 1.61, "O106–H107": 5.32, "Si110–H111": 6.05}, "bonded_neighbours_Å": {"O106": "Si110 1.61, Si71 1.61", "H107": "H111 0.74", "Si110": "H112 1.47, O106 1.61, I114 2.44, I113 2.44", "H111": "H107 0.74"}, "bader_charges_e": {"O106": -1.7, "H107": 0.0, "Si110": 2.71, "H111": 0.0}, "gap_eV": {"r²SCAN+rVV10": 4.91, "HSE06-D3(BJ)": 5.55}, "dipole_e_Å": -0.22}, {"state": "the surface after the step", "is": "a minimum", "lengths_Å": {"Si110–O106": 1.61}, "bonded_neighbours_Å": {"O106": "Si110 1.61, Si71 1.61", "Si110": "H112 1.47, O106 1.61, I114 2.44, I113 2.44"}, "bader_charges_e": {"O106": -1.7, "Si110": 2.71}, "gap_eV": {"r²SCAN+rVV10": 4.92, "HSE06-D3(BJ)": 5.55}, "band_edges_from_the_vacuum_eV": {"r²SCAN+rVV10": {"highest_filled": -6.82, "lowest_empty": -1.91}, "HSE06-D3(BJ)": {"highest_filled": -7.25, "lowest_empty": -1.7}}, "dipole_e_Å": -0.22}]}], "rates": {"about": "Rates are by transition-state theory, from each named method's energies on r²SCAN+rVV10's structures, with a value for each temperature. The spread is the range of the methods' logarithms. rev-vdW-DF2 and optB88-vdW are close kin, so their agreement shows little. Gases are ideal, with their translation, rigid rotation, symmetry number and spin. Calculated vibrations are r²SCAN+rVV10's harmonic ones, of the whole molecule and of the surface's light atoms that it engages. A small imaginary one counts as real, and any under 50 cm⁻¹ is raised to that. Estimated vibrations come from a rule of ours, which turns a gas's rigid motions into soft vibrations and is fitted to calculated ones, so their prefactors are only typical ones. On 919 calculated states, most of them outside that fit, it misses the free energy's thermal part by 12% on average (about 13-fold in a rate at 280 °C), and by far more with bulky ligands, so it's shifted to match a like calculated state where there is one. Every site is taken to cover 0.2 nm², to match the calculated one, to ignore its neighbours and to trap each molecule that strikes it while it's empty. Desorption follows from that by detailed balance. “At once” marks a constant over kT/h, about 10¹³ s⁻¹, where this theory fails and no spread is given. A reaction's rate is how fast an unreacted site is converted for good, if that were its only reaction. A product can fall back until its by-product leaves, or until a further step uses it up, which is assumed to take a second. Only the time that a site spends unreacted is counted, so a rate can exceed that step's. The rate includes the wait for a molecule, so it can't exceed the collisions, and methods that all reach that limit may still differ on the barrier. Tunnelling, other conformers and a weakly bound molecule's free gliding are left out, so the spread isn't the whole error. These are single steps on an ideal face, and not rates of growth.", "celsius": [150, 250, 350, 450], "gas_pressure_Pa": 10, "log10_collisions_with_a_site_per_second": [4.2, 4.1, 4.1, 4.1], "the_whole_molecule": {"vibrations": "calculated", "entropy_of_adsorption_J_per_mol_K_at_250_C_and_1_bar": -173, "desorption": {"log10_prefactor_per_second_at_250_C": 17.0, "arrhenius_activation_energy_eV_at_250_C": {"r²SCAN+rVV10": 0.45, "rev-vdW-DF2": 0.44, "optB88-vdW": 0.67, "HSE06-D3(BJ)": 0.73, "ωB97M-V": 0.54}, "log10_rate_constant_per_second": {"r²SCAN+rVV10": [11.6, 12.6, "at once", "at once"], "rev-vdW-DF2": [11.7, 12.7, "at once", "at once"], "optB88-vdW": [9.0, 10.5, 11.6, 12.3], "HSE06-D3(BJ)": [8.2, 9.9, 11.0, 11.8], "ωB97M-V": [10.5, 11.8, 12.6, 13.2], "spread": [3.5, 2.8, null, null]}}, "log10_share_of_sites_taken_if_it_did_not_react": {"r²SCAN+rVV10": [-7.4, -8.5, -9.2, -9.7], "rev-vdW-DF2": [-7.5, -8.6, -9.3, -9.8], "optB88-vdW": [-4.8, -6.4, -7.5, -8.2], "HSE06-D3(BJ)": [-4.0, -5.8, -6.9, -7.7], "ωB97M-V": [-6.3, -7.6, -8.5, -9.1], "spread": [3.5, 2.8, 2.4, 2.1]}}, "reactions": [{"equation": "O–H* + SiH₂I₂ → O–SiH₂I* + HI", "vibrations": "calculated", "over_its_transition_state_from_the_bound_molecule": {"log10_prefactor_per_second_at_250_C": 11.2, "arrhenius_activation_energy_eV_at_250_C": {"r²SCAN+rVV10": 0.82, "rev-vdW-DF2": 0.88, "optB88-vdW": 0.93, "HSE06-D3(BJ)": 0.92, "ωB97M-V": 0.91}, "log10_rate_constant_per_second": {"r²SCAN+rVV10": [1.4, 3.3, 4.5, 5.4], "rev-vdW-DF2": [0.7, 2.7, 4.1, 5.0], "optB88-vdW": [0.1, 2.2, 3.7, 4.7], "HSE06-D3(BJ)": [0.1, 2.2, 3.7, 4.7], "ωB97M-V": [0.4, 2.4, 3.8, 4.8], "spread": [1.3, 1.1, 0.8, 0.7]}}, "log10_reverse_rate_constant_per_second": {"r²SCAN+rVV10": [-1.6, 0.8, 2.5, 3.6], "rev-vdW-DF2": [-1.7, 0.8, 2.4, 3.6], "optB88-vdW": [-2.3, 0.2, 2.0, 3.2], "HSE06-D3(BJ)": [-1.2, 1.1, 2.7, 3.8], "ωB97M-V": [-2.9, -0.3, 1.5, 2.8], "spread": [1.7, 1.4, 1.2, 1.0]}, "desorption_of_its_by_product": {"log10_rate_constant_per_second": {"r²SCAN+rVV10": ["at once", "at once", "at once", "at once"], "rev-vdW-DF2": ["at once", "at once", "at once", "at once"], "optB88-vdW": ["at once", "at once", "at once", "at once"], "HSE06-D3(BJ)": [12.8, "at once", "at once", "at once"], "ωB97M-V": ["at once", "at once", "at once", "at once"]}}, "log10_chance_that_a_colliding_molecule_reacts_before_it_leaves": {"r²SCAN+rVV10": [-10.2, -9.4, -8.8, -8.3], "rev-vdW-DF2": [-11.0, -10.0, -9.3, -8.8], "optB88-vdW": [-8.9, -8.3, -7.9, -7.6], "HSE06-D3(BJ)": [-8.1, -7.7, -7.4, -7.1], "ωB97M-V": [-10.1, -9.3, -8.8, -8.3], "spread": [2.9, 2.3, 1.9, 1.7]}, "log10_rate_per_site_per_second_if_it_were_the_only_reaction": {"r²SCAN+rVV10": [-6.0, -5.2, -4.7, -4.3], "rev-vdW-DF2": [-6.8, -5.9, -5.2, -4.7], "optB88-vdW": [-4.7, -4.2, -3.8, -3.5], "HSE06-D3(BJ)": [-3.9, -3.5, -3.3, -3.0], "ωB97M-V": [-6.0, -5.2, -4.7, -4.2], "spread": [2.9, 2.4, 1.9, 1.7]}}, {"equation": "O–H* + SiH₂I₂ → O–SiHI₂* + H₂", "vibrations": "calculated and estimated", "over_its_transition_state_from_the_bound_molecule": {"log10_prefactor_per_second_at_250_C": 11.2, "log10_rate_constant_per_second": {"r²SCAN+rVV10": [-4.9, -1.8, 0.3, 1.8], "rev-vdW-DF2": [-5.5, -2.3, -0.1, 1.4], "optB88-vdW": [-6.4, -3.0, -0.8, 0.9], "HSE06-D3(BJ)": [-6.5, -3.1, -0.8, 0.8], "ωB97M-V": [-7.5, -3.9, -1.5, 0.2], "spread": [2.6, 2.1, 1.8, 1.6]}}, "log10_rate_per_site_per_second_if_it_were_the_only_reaction": {"r²SCAN+rVV10": [-12.3, -10.3, -8.9, -7.9], "rev-vdW-DF2": [-12.9, -10.8, -9.4, -8.3], "optB88-vdW": [-11.2, -9.4, -8.2, -7.3], "HSE06-D3(BJ)": [-10.5, -8.9, -7.8, -6.9], "ωB97M-V": [-13.8, -11.6, -10.0, -8.9], "spread": [3.3, 2.7, 2.2, 2.0]}}]}, "run_times": ["placing of the adsorbate's starts, by geometry alone: 3 s on 4 vCPUs (AMD EPYC).", "relaxations with a learned potential, and not DFT, 2 runs (114 atoms): 2 to 30 s each on one shared H100.", "anneals by molecular dynamics, and relaxations with a learned potential, and not DFT, 3 runs (112 to 114 atoms): 12 to 63 s each on one shared H100.", "search for poses with the learned potential PET-MAD-S 1.6.0 and D3 (114 atoms): 1,332 s on 16 vCPUs (Intel Xeon).", "r²SCAN+rVV10 relaxation, with the learned potential PET-MAD choosing the steps, 12 runs (109 to 114 atoms): 37 to 180 s each on 16 vCPUs (AMD EPYC, Intel Xeon).", "r²SCAN+rVV10 single point, with a search for lower electronic states, 13 runs (109 to 114 atoms): 43 to 192 s each on 16 vCPUs (AMD EPYC, Intel Xeon).", "r²SCAN+rVV10 relaxation of a molecule in the DFT code, with the learned potential PET-MAD choosing the steps, 3 runs (2 to 5 atoms): 18 to 57 s each on 8 vCPUs (Intel Xeon).", "r²SCAN+rVV10 single point of a molecule in the DFT code, with a search for lower electronic states, 3 runs (2 to 5 atoms): 23 to 75 s each on 8 vCPUs (Intel Xeon).", "search for the step's paths with the learned potential PET-MAD and D3(BJ), 2 runs (114 atoms): 2,175 to 3,068 s each on 16 vCPUs (AMD EPYC).", "first guesses at the step's saddles with the learned potential PET-MAD and D3(BJ), 2 runs (114 atoms): 360 to 546 s each on 16 vCPUs (AMD EPYC, Intel Xeon).", "searches for saddles and their ends with a learned potential, and not DFT, 6 runs (114 atoms): 29 to 160 s each on one shared H100.", "turning groups about their bonds, with no energies, 2 runs: 3 to 4 s each on 4 vCPUs (AMD EPYC).", "checks of the proposed structures with the learned potential PET-MAD and D3(BJ), 2 runs (114 atoms): 258 to 345 s each on 8 vCPUs (AMD EPYC).", "r²SCAN+rVV10 search for saddles and their ends in the DFT code, with the learned potential PET-MAD choosing the steps, 2 runs (114 atoms): 1,249 to 1,414 s each on 32 vCPUs (Intel Xeon).", "rev-vdW-DF2 single point of a molecule in the DFT code, with a search for lower electronic states, 3 runs (2 to 5 atoms): 17 to 49 s each on 8 vCPUs (AMD EPYC, Intel Xeon).", "optB88-vdW single point of a molecule in the DFT code, with a search for lower electronic states, 3 runs (2 to 5 atoms): 19 to 47 s each on 8 vCPUs (AMD EPYC, Intel Xeon).", "HSE06-D3(BJ) single point of a molecule in the DFT code, with a search for lower electronic states, 3 runs (2 to 5 atoms): 31 to 56 s each on 8 vCPUs (Intel Xeon).", "ωB97M-V single point of a molecule in the DFT code, with a search for lower electronic states, 3 runs (2 to 5 atoms): 62 to 183 s each on 8 vCPUs (Intel Xeon).", "rev-vdW-DF2 single point, with a search for lower electronic states, 2 runs (109 to 114 atoms): 33 to 36 s each on 16 vCPUs (AMD EPYC).", "optB88-vdW single point, with a search for lower electronic states, 2 runs (109 to 114 atoms): 33 to 55 s each on 16 vCPUs (AMD EPYC).", "HSE06-D3(BJ) single point, with a search for lower electronic states (109 atoms): 15 s on one H200.", "ωB97M-V single point, with a search for lower electronic states (109 atoms): 31 s on one H200.", "rev-vdW-DF2 single points on 4 structures in the DFT code, with a search for lower electronic states, 2 runs (114 atoms): 170 to 485 s each on 16 vCPUs (AMD EPYC, Intel Xeon).", "optB88-vdW single points on 4 structures in the DFT code, with a search for lower electronic states, 2 runs (114 atoms): 242 to 603 s each on 16 vCPUs (Intel Xeon).", "HSE06-D3(BJ) single points on 4 structures in the DFT code, with a search for lower electronic states, 2 runs (114 atoms): 1,707 to 2,184 s each on 16 vCPUs (Intel Xeon).", "ωB97M-V single points on 4 structures in the DFT code, with a search for lower electronic states, 2 runs (114 atoms): 1,660 to 2,559 s each on 16 vCPUs (AMD EPYC).", "r²SCAN+rVV10 force constants by finite differences in the DFT code, 5 runs (109 to 114 atoms): 136 to 1,263 s each on 16 vCPUs (AMD EPYC, Intel Xeon).", "r²SCAN+rVV10 force constants by finite differences in the DFT code, 2 runs (2 to 5 atoms): 25 to 79 s each on 8 vCPUs (AMD EPYC).", "HSE06-D3(BJ) single point, with a search for lower electronic states (114 atoms): 389 s on 16 vCPUs (Intel Xeon).", "ωB97M-V single point, with a search for lower electronic states (114 atoms): 1,355 s on 16 vCPUs (Intel Xeon)."]}